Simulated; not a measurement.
{"formula": "NiV2(NH3)2O6", "space_group": "Pnma", "property": "orbital make-up of the electronic states", "method": {"name": "r²SCAN+U (U = 2.4 eV on Ni and 1 eV on V), with Löwdin's projections of the states", "program": "our DFT code", "known_error": "In our tests on eleven compounds of Cr to Ni, VASP's U, which acts on other orbitals than our DFT code's, gave the d states 1 to 9 points more of the valence edge, in one made the lowest empty state another band's, and moved the d states' centre up by up to 0.4 eV and the anion's p down by up to 0.6 in the five where those were compared, while another choice of orbitals often changes a share by 10 to 60% of itself."}, "notes": ["Our DFT code projects the states on free atoms' orbitals, made orthogonal by Löwdin's method, and our own script averages over energy, so counts and shares are approximate.", "A shell's centre is the mean energy of the middle 80% of its filled states, over all its element's atoms, and its marks are the means around their 10% and 90% points. Its count includes its share of the bonds, so a formally empty shell has one too.", "What a shell has below the lowest energy that is counted, as in the 2s bands of N, O and F, is left out, so its count can be short.", "Energies are from the valence-band top, and states are counted down to −12 eV. A shell may have gaps between its marks, so its centre is a mean and needn't be a level. Weight in a distant band can pull a mark far out, and the centre too.", "The U lowers the filled states of the shell that it acts on and raises the empty ones, so these figures depend on its size.", "The shares of the highest filled and the lowest empty state are means over any states that are degenerate with them. Those within 0.3 eV can differ, since a flatter band nearby can outweigh that state.", "The rest of the states lies in shells that aren't named, such as most elements' outer s, or in no orbital, as between the atoms. Most metals' empty p shells aren't projected on, so their neighbours' counts and shares take in part of that weight.", "The remaining notes are on the crystal's structure and ground state.", "In our tests on oxides of divalent Mn or Ni, the gap in r²SCAN with a U was mostly too narrow, by up to 1.8 eV.", "r²SCAN+U can choose the wrong magnetic order, or give one to a crystal that really has none."], "caution": "The crystal's structure or ground state is in some doubt; see the notes after the results.", "values": {"filled_shells": {"Ni 3d": {"electrons_per_atom": 8.2, "centre_eV": -2.4, "lower_mark_eV": -5.1, "upper_mark_eV": -0.9}, "V 3d": {"electrons_per_atom": 2.9, "centre_eV": -3.9, "lower_mark_eV": -5.2, "upper_mark_eV": -2.0}, "O 2p": {"electrons_per_atom": 4.8, "centre_eV": -2.99, "lower_mark_eV": -5.0, "upper_mark_eV": -1.1}, "N 2p": {"electrons_per_atom": 4.3, "centre_eV": -5.19, "lower_mark_eV": -6.8, "upper_mark_eV": -1.7}, "H 1s": {"electrons_per_atom": 0.4, "centre_eV": -6.5, "lower_mark_eV": -6.9, "upper_mark_eV": -4.9}}, "shares_within_0.3_eV_of_the_valence_band_top_percent": {"N 2p": 36, "Ni 3d": 28, "O 2p": 21, "V 3d": 5, "H 1s": 1, "the rest": 9}, "shares_within_0.3_eV_of_the_conduction_band_bottom_percent": {"V 3d": 76, "O 2p": 18, "Ni 3d": 1, "the rest": 4}, "shares_of_the_highest_filled_state_percent": {"N 2p": 37, "Ni 3d": 27, "O 2p": 23, "V 3d": 5, "the rest": 8}, "shares_of_the_lowest_empty_state_percent": {"V 3d": 78, "O 2p": 15, "Ni 3d": 1, "the rest": 5}, "other_spins_edge_below_the_valence_band_top_eV": 0.66, "other_spins_edge_above_the_conduction_band_bottom_eV": 0.06, "top_and_bottom_have_opposite_spins": false}, "structure": {"cell": {"a": 5.616, "b": 11.029, "c": 12.021}, "sites": [["Ni", "4c", 0.0091, 0.25, 0.0377], ["V", "8d", 0.1826, 0.5295, 0.1637], ["O", "8d", 0.0612, 0.0641, 0.7468], ["O", "8d", 0.1704, 0.6164, 0.053], ["O", "8d", 0.1796, 0.1157, 0.13], ["N", "4c", 0.2319, 0.25, 0.3506], ["N", "4c", 0.2814, 0.25, 0.9227], ["H", "4c", 0.0661, 0.25, 0.3844], ["H", "4c", 0.4521, 0.25, 0.9507], ["H", "8d", 0.2332, 0.6766, 0.3721], ["H", "8d", 0.237, 0.1778, 0.2981]], "relaxed_in": "r²SCAN+U (U = 2.4 eV on Ni and 1 eV on V)", "starting_structure": "a calculated one from the Materials Project"}, "ground_state": {"method": "r²SCAN+U", "program": "our DFT code", "energy_above_hull_meV_per_atom": 22, "magnetic_order": "ferromagnetic", "kind_of_order_is_decided_in_this_method": false}, "notes_on_the_results": {"notes": ["The remaining notes are on the crystal's structure and ground state.", "The magnetic order is undecided, since the lowest states are too close to rank with confidence.", "The gap depends on the order: in r²SCAN+U and on the same k-points, another state, with opposed spins and no net moment, has a gap that is 0.05 eV wider."]}, "run_times": {"this_property": ["Our DFT code, r²SCAN+U single point with density of states (68 atoms, 45 k-points, 250-point k-mesh for the density of states, spin-polarised): 5.2 min on 16 vCPUs (AMD EPYC)."]}}